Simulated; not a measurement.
{"formula": "WMoSe4", "space_group": "Cmm2", "property": "refractive index and optical absorption", "method": {"name": "r²SCAN+rVV10 by independent particles, moved to HSE06's gap, without excitons, local fields, phonons or spin–orbit coupling", "program": "dft", "known_error": "In our tests on 54 crystals with direct gaps over 1.2 eV, it missed the refractive index measured below the gap by 3% on average, while Abbe numbers were about a quarter too high, and absorption near the edge was often only half the measured."}, "notes": ["Local fields would lower the index and the absorption most for light polarised perpendicular to its layers. In our tests on four layered semiconductors, that index less the one within the layers was 0.2 to 0.6 too high, so a large birefringence may be half the real one, and a small one many times too small or of the wrong sign. If p, d or f levels of W form a band edge, spin–orbit coupling mixes them, which can brighten a weak or forbidden transition, though not one that parity forbids, and can shrink the spread between polarisations.", "The onsets share the error of HSE06's gap. In our tests on 150 semiconductors to which it gave 1 to 4 eV, HSE06 missed the measured gap by 0.3 eV on average, and was up to about 1 eV too narrow in ionic ones.", "Coordinates of k are in the reciprocal axes of the conventional cell."], "caution": "Some of these results are doubtful; see the notes after them.", "structure": {"cell": {"a": 3.311, "b": 13.329, "c": 5.713}, "sites": [["W", "2a", 0, 0, 0], ["Mo", "2b", 0, 0.5, 0.4978], ["Se", "4e", 0, 0.1247, 0.3323], ["Se", "4e", 0, 0.3756, 0.8327]], "relaxed_in": "r²SCAN+rVV10", "starting_structure": "a calculated one from the Open Quantum Materials Database"}, "values": {"refractive_index_at_long_wavelengths": 3.48, "electronic_permittivity": 12.1, "refractive_index_at_589_nm": 4.24, "refractive_index_at_589_nm_by_polarisation": {"along a": 4.68, "along b": 3.25, "along c": 4.65}, "birefringence_at_long_wavelengths": 0.734, "birefringence_at_589_nm": 1.43, "abbe_number": null, "onset_of_direct_absorption_at_1_per_μm_eV": 1.9, "onset_above_band_gap_eV": 0.4, "onset_of_direct_absorption_at_10_per_μm_eV": 2.01, "direct_absorption_at_589_nm_per_μm": 13, "efficiency_of_an_ideal_solar_cell_0.5_μm_thick_by_direct_absorption_percent": 18.8}, "ground_state": {"method": "r²SCAN+rVV10", "program": "dft", "energy_above_hull_meV_per_atom": 6, "magnetic_order": "none"}, "notes_on_the_results": {"notes": ["Every transition is moved up by 0.35 eV, which makes the least direct gap 1.86 eV, as in HSE06. The band gap in HSE06 is 1.50 eV, and without phonons nothing is absorbed between the two.", "The transition across r²SCAN+rVV10's least direct gap, at a point near k = (0.35, 0, 0), is weak: its Kane energy 2|p|²/m is 0.40 eV, as a mean over polarisations (0.80 along a, 0.00 along b and 0.41 along c). The first transition at that point whose mean Kane energy is 1 eV or more lies 0.20 eV higher.", "Some polarisation reaches 1 per μm at 1.89 eV, and at 2.57 eV all of them do, a spread of 0.68 eV. By axis, it is first reached at 1.89 eV along a, 2.57 eV along b and 1.90 eV along c.", "Up to 9 eV, the mean ε₂, smoothed, has peaks of 17 at 3.3 eV and 13 at 5.1 eV.", "Light of 589 nm lies above the direct gap, so the index there is the real part of a complex one, which we haven't tested and which can change fast with the wavelength. The mean index rises by 0.2948 from 656 to 486 nm, for an Abbe number of 11.0, which doesn't count, since the crystal absorbs at or near those wavelengths.", "Sunlight (AM1.5G) offers 29.1 mA/cm² above the band gap of 1.50 eV, of which a film 500 nm thick on a mirror, with no reflection at its front, absorbs 17.2 by direct transitions. With only the radiative loss of a perfect absorber with that gap, a film's efficiency would be 18.8%. With so indirect a gap a real film also absorbs with a phonon's help, as silicon does, and could be far more efficient.", "Spin–orbit coupling, which is left out, narrows the least direct gap by 0.23 eV, and may move the onsets by as much.", "The remaining notes are on the crystal's structure and ground state.", "Another structure of this formula, one from the Materials Project in space group P-6m2, lies 5 meV per atom below the crystal.", "At its size, the gap in r²SCAN+rVV10 is typically 20 to 40% too narrow, by our tests, and can be under half the real one."]}, "run_times": {"this_property": ["HSE06 single point with band energies (6 atoms, 144 k-points, bands at 5 k-points): 38 s on 16 vCPUs (AMD EPYC).", "r²SCAN+rVV10 single point with independent-particle optics, 2 runs (6 atoms, 160 k-points): 24 s (1 k-point for the optics, 21 empty bands) and 4.0 min (35 empty bands) on 4 vCPUs (AMD EPYC).", "Together these used 28 vCPU-minutes."]}}